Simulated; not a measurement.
{"formula": "GaSbF6", "space_group": "C2/m", "property": "infrared spectrum", "method": {"name": "r²SCAN, from the harmonic vibrations at Γ and the Born charges", "program": "dft", "known_error": "In our tests of r²SCAN on 200 measured infrared and Raman lines of 41 crystals, half of the frequencies were within 1.6% and nine in ten within 7%, soft ones worst, but no intensity was compared with a measurement."}, "notes": ["By symmetry, the optical modes are 5Ag + 4Bg, seen in Raman spectra alone; and 5Au + 7Bu, seen in infrared spectra alone.", "Only a few kinds of bond are examined in naming a mode's motion, so it may also stretch others.", "The lines are at their harmonic, transverse frequencies, and a negative one is imaginary. Stability away from Γ wasn't calculated. Intensities are areas, averaged over directions and for a mole of the formula as it's written. A relative one has the largest as 100, and is null where symmetry forbids the line. Brackets give the direction of the field that is absorbed. Only the main shares of the kinetic energy are given.", "The values leave out spin–orbit coupling.", "The remaining notes are on the crystal's structure and ground state.", "The gap of a halide in r²SCAN is typically 25 to 35% too narrow, by our tests."], "caution": "Some of these results are doubtful; see the notes after them.", "structure": {"cell": {"a": 9.471, "b": 5.776, "c": 5.498, "beta": 124.74}, "sites": [["Ga", "2a", 0, 0, 0], ["Sb", "2d", 0, 0.5, 0.5], ["F", "4i", 0.2297, 0, 0.1106], ["F", "8j", 0.0583, 0.2316, 0.2865]], "relaxed_in": "r²SCAN", "starting_structure": "a calculated one from the Alexandria database"}, "values": {"infrared_active_lines": 12, "strongest_line_cm-1": null, "as_calculated_for_the_unstable_structure": {"strongest_line_cm-1": 401, "its_intensity_km_per_mol": 811, "total_intensity_km_per_mol": 3733, "highest_polar_longitudinal_frequency_cm-1": 576, "lines": [{"frequency_cm-1": -45, "symmetry": "Bg", "relative_intensity": null, "raman_active": true, "kinetic_energy": "F 100%", "motion": "turns GaF₆ groups"}, {"frequency_cm-1": 108, "symmetry": "Bg", "relative_intensity": null, "raman_active": true, "kinetic_energy": "F 100%", "motion": "turns GaF₆ groups"}, {"frequency_cm-1": 128, "symmetry": "Bu (⊥ b)", "relative_intensity": 1, "raman_active": false, "kinetic_energy": "F 78%, Sb 19%", "motion": "bends GaF₆ groups"}, {"frequency_cm-1": 128, "symmetry": "Au (∥ b)", "relative_intensity": 0, "raman_active": false, "kinetic_energy": "F 86%", "motion": "bends GaF₆ groups"}, {"frequency_cm-1": 143, "symmetry": "Au (∥ b)", "relative_intensity": 3, "raman_active": false, "kinetic_energy": "F 98%", "motion": "bends GaF₆ groups"}, {"frequency_cm-1": 150, "symmetry": "Bu (⊥ b)", "relative_intensity": 37, "raman_active": false, "kinetic_energy": "F 48%, Sb 44%"}, {"frequency_cm-1": 152, "symmetry": "Bu (⊥ b)", "relative_intensity": 50, "raman_active": false, "kinetic_energy": "F 61%, Sb 28%"}, {"frequency_cm-1": 156, "symmetry": "Au (∥ b)", "relative_intensity": 58, "raman_active": false, "kinetic_energy": "F 69%, Sb 29%"}, {"frequency_cm-1": 172, "symmetry": "Ag", "relative_intensity": null, "raman_active": true, "kinetic_energy": "F 100%", "motion": "turns GaF₆ groups"}, {"frequency_cm-1": 235, "symmetry": "Ag", "relative_intensity": null, "raman_active": true, "kinetic_energy": "F 100%", "motion": "bends GaF₆ groups"}, {"frequency_cm-1": 258, "symmetry": "Bg", "relative_intensity": null, "raman_active": true, "kinetic_energy": "F 100%", "motion": "bends GaF₆ groups"}, {"frequency_cm-1": 269, "symmetry": "Au (∥ b)", "relative_intensity": 2, "raman_active": false, "kinetic_energy": "Ga 48%, F 34%, Sb 18%", "motion": "bends GaF₆ groups"}, {"frequency_cm-1": 272, "symmetry": "Bu (⊥ b)", "relative_intensity": 23, "raman_active": false, "kinetic_energy": "F 49%, Ga 36%", "motion": "bends GaF₆ groups"}, {"frequency_cm-1": 276, "symmetry": "Ag", "relative_intensity": null, "raman_active": true, "kinetic_energy": "F 100%", "motion": "bends GaF₆ groups"}, {"frequency_cm-1": 278, "symmetry": "Bu (⊥ b)", "relative_intensity": 20, "raman_active": false, "kinetic_energy": "F 44%, Ga 41%", "motion": "bends GaF₆ groups"}, {"frequency_cm-1": 384, "symmetry": "Ag", "relative_intensity": null, "raman_active": true, "kinetic_energy": "F 100%", "motion": "stretches Ga–F antisymmetrically"}, {"frequency_cm-1": 391, "symmetry": "Bg", "relative_intensity": null, "raman_active": true, "kinetic_energy": "F 100%", "motion": "stretches Ga–F antisymmetrically"}, {"frequency_cm-1": 395, "symmetry": "Bu (⊥ b)", "relative_intensity": 95, "raman_active": false, "kinetic_energy": "F 73%, Ga 27%", "motion": "stretches Ga–F antisymmetrically"}, {"frequency_cm-1": 401, "symmetry": "Au (∥ b)", "relative_intensity": 100, "raman_active": false, "kinetic_energy": "F 75%, Ga 25%", "motion": "stretches Ga–F antisymmetrically"}, {"frequency_cm-1": 405, "symmetry": "Bu (⊥ b)", "relative_intensity": 71, "raman_active": false, "kinetic_energy": "F 72%, Ga 27%", "motion": "stretches Ga–F antisymmetrically"}, {"frequency_cm-1": 592, "symmetry": "Ag", "relative_intensity": null, "raman_active": true, "kinetic_energy": "F 100%", "motion": "stretches Ga–F symmetrically"}]}}, "ground_state": {"method": "r²SCAN", "program": "dft", "energy_above_hull_meV_per_atom": 98, "magnetic_order": "none"}, "notes_on_the_results": {"notes": ["The second strongest line, at 395 cm⁻¹, is 95% as strong as the strongest, so a small error could make them change places. No line or strength counts as a value, since the structure is unstable.", "The Born charges, as means over directions and each element's atoms, are 3.72 for Ga, 4.34 for Sb and −1.34 for F. A line's dipole needn't follow from the mean Born charges, since their principal values run from −2.87 to −0.55 for F.", "An imaginary frequency means that in r²SCAN the crystal would distort along that vibration. Moving the atoms along the vibration at 45i cm⁻¹ would lower the space group to P-1."]}, "run_times": {"this_property": ["r²SCAN DFPT Γ-point phonons, permittivity and Born charges with their ground state (8 atoms, 72 k-points, further k-points of its own for the field's response): 8 s on 16 vCPUs (AMD EPYC)."]}}